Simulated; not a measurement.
{"formula": "CaSc2S4", "space_group": "Pnma", "property": "point defect", "of": {"defect": "Sc on Ca's site"}, "method": {"name": "HSE06 supercell at one k-point, with the atoms held where r²SCAN left them after a search in PBEsol, and corrected for its size", "program": "VASP 6.6.1, with our DFT code for the band gap and the permittivities, and pydefect 0.10.1 for the correction"}, "notes": ["Charges from +1 to −1 were calculated, in a supercell of 84 atoms whose images lie 11.2 Å apart. There, at one mean-value k-point, away from Γ, VASP relaxed eleven defect structures with PBEsol, and then, with r²SCAN, the best at each charge that the defect held. A relaxation stops, often at its first step in the second functional, once it is predicted to gain under 4 meV more in the first or 8 meV in the second, and that gain is counted. One that runs out of steps may have up to 50 meV left. The size correction (after Kumagai and Oba) uses a static permittivity of 17.9 to 20.0 by axis.", "Only the nearest neighbours are listed, so longer bonds may be left out.", "The remaining notes are on the crystal's structure and ground state.", "The gap in r²SCAN is typically 20 to 30% too narrow, by our tests."], "caution": "Some of these results are doubtful; see the notes after them.", "structure": {"cell": {"a": 11.541, "b": 3.735, "c": 13.491}, "sites": [["Ca", "4c", 0.2399, 0.25, 0.1668], ["Sc", "4c", 0.0574, 0.25, 0.3879], ["Sc", "4c", 0.0857, 0.25, 0.9033], ["S", "4c", 0.0916, 0.25, 0.5748], ["S", "4c", 0.298, 0.25, 0.831], ["S", "4c", 0.3747, 0.25, 0.533], ["S", "4c", 0.4668, 0.25, 0.285]], "relaxed_in": "r²SCAN", "starting_structure": "a measured one from the Crystallography Open Database"}, "values": {"host_band_gap_eV": 2.27, "stable_charges": [1, 0], "further_charges_may_be_stable": true, "transition_levels": [{"charges": "+1/0", "above_valence_band_eV": null, "below_conduction_band_eV": null}]}, "ground_state": {"method": "r²SCAN", "program": "our DFT code", "energy_above_hull_meV_per_atom": 0, "magnetic_order": "none"}, "notes_on_the_results": {"notes": ["VASP then ran HSE06 on three of the defect's structures and on the perfect cell, with the atoms held. Those are the states that were stable in r²SCAN or might become so, with any other spin that lay lowest in PBEsol but that neither of the two could hold, and the hybrid hasn't tested any other charge. The valence-band top is the perfect cell's highest level, moved by r²SCAN's step from its k-point to the true top, and the gap of 2.3 eV is HSE06's by our DFT code.", "As the Fermi level rises through the gap, the defect's charge goes from +1 to 0. (+1/0) isn't settled: at a charge of 0, the study in r²SCAN, with self-interaction taken out, traps its electron, and the hybrid binds it less than that study does, and by under 0.6 eV if at all, on a structure from that study. It isn't known whether the defect can turn negative.", "Counting from the valence-band top, the study from r²SCAN's energies, in the same gap, has (+1/0) at 1.94 eV.", "At a charge of +1, it has 8 S at 2.73 to 3.26 Å, where Ca had 8 S at 2.91 to 3.22 Å.", "Where Sc has a partly filled d or f shell, its levels are less sure, since its structures and spins come from semilocal functionals, and a hybrid too can misplace such a shell. At a charge of −1 the extra electrons spread widely from each of the search's usual starting structures that settled in PBEsol, whose conduction band lies too low. So four distorted starting structures were relaxed again at a k-point where that band lies 0.36 eV higher. None gave a settled structure with those electrons localised in the gap. A DX centre isn't ruled out.", "These further numbers aren't settled. A state at a charge of 0 isn't counted, since a carrier is bound less than in r²SCAN with its self-interaction taken out. If it is counted, then by HSE06's own states, at +1 and 0, (+1/0) lies 0.20 eV below the conduction-band bottom."], "on_the_method": {"known_error": "This sort of defect wasn't checked systematically, but donors' levels deeper than 0.1 eV were 0.3 eV from measured ones on average, and anion vacancies' 0.5 eV."}}, "run_times": {"this_property": ["Our DFT code, r²SCAN single point (28 atoms, 20 k-points): 19 s on 4 vCPUs (Intel Xeon 6975P-C).", "Our DFT code, HSE06 single point with band energies (28 atoms, 24 k-points, bands at 2 k-points): 3.5 min on 32 vCPUs (AMD EPYC).", "Our DFT code, r²SCAN single point with band energies (28 atoms, 48 k-points, bands at 4 k-points): 11 s on 16 vCPUs (AMD EPYC).", "Our DFT code, r²SCAN DFPT Γ-point phonons, permittivity and Born charges with their ground state (28 atoms, 24 k-points, further k-points of its own for the field's response): 3.0 min on 16 vCPUs (AMD EPYC).", "pydefect, finite-size charge corrections, 19 runs: 2 to 5 s each on 4 vCPUs, summing to 50 s.", "Its runs, timed or not, include those on the perfect crystal, and the semilocal search for the defect's structures."]}}